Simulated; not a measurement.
{"formula": "AuP10", "space_group": "P-1", "property": "relaxed structure and formation energy", "method": {"name": "r²SCAN+rVV10", "program": "dft", "known_error": "On layered crystals in our tests, it missed measured formation enthalpies by 0.08 eV per atom and volumes by 1.9% on average. Its competing phases and elements may have used any of our builds. Put on one zero, their energies agreed within 0.13 meV per atom in nine of ten, but about one magnetic run in fifty ended in another state."}, "notes": ["A learned potential took the relaxation's first steps, and DFT finished it. No distortion of lower symmetry was looked for, except any that an order of spins or orbitals brings, so the crystal may be unstable against one.", "The values with spin–orbit coupling rest on a further run, with no atom moved. All the others leave it out.", "The hull is built from a list of measured and predicted phases of these elements, in the same method. Most of those were relaxed by a learned potential and then loosely by DFT, which in a few left the potential's cell as it was.", "In our tests the cohesive energies of 22 transition metals missed by 0.4 eV per atom on average, and a compound carries its elements' errors in proportion.", "A label such as Au1 counts that element's sites, in the structure's order.", "The formation energy is relative to fcc Au and black P (measured enthalpies usually start from red P or else from white P, which lies higher).", "Our list of phases has no other structure of this formula, so none was compared."], "caution": "Some of these results are doubtful; see the notes after them.", "structure": {"cell": {"a": 7.367, "b": 11.62, "c": 11.958, "alpha": 67.71, "beta": 83.21, "gamma": 83.88}, "sites": [["Au", "2i", 0.2291, 0.1264, 0.464], ["Au", "2i", 0.2248, 0.8258, 0.7619], ["P", "2i", 0.0625, 0.3158, 0.9173], ["P", "2i", 0.0618, 0.5446, 0.6893], ["P", "2i", 0.0722, 0.826, 0.4589], ["P", "2i", 0.0794, 0.0985, 0.1936], ["P", "2i", 0.1699, 0.8941, 0.2609], ["P", "2i", 0.1791, 0.1242, 0.0029], ["P", "2i", 0.1741, 0.6268, 0.4992], ["P", "2i", 0.1892, 0.3532, 0.7316], ["P", "2i", 0.2276, 0.4325, 0.9754], ["P", "2i", 0.2387, 0.6039, 0.7945], ["P", "2i", 0.2538, 0.2062, 0.2442], ["P", "2i", 0.2525, 0.9002, 0.54], ["P", "2i", 0.4717, 0.9033, 0.2648], ["P", "2i", 0.4878, 0.4296, 0.2936], ["P", "2i", 0.4744, 0.635, 0.5117], ["P", "2i", 0.4813, 0.1442, 0.0066], ["P", "2i", 0.4955, 0.6538, 0.0604], ["P", "2i", 0.4956, 0.1631, 0.5364], ["P", "2i", 0.4983, 0.8901, 0.8001], ["P", "2i", 0.4938, 0.3712, 0.7486]], "relaxed_in": "r²SCAN+rVV10", "before_relaxation": {"source": "a guess, made by putting other elements into another crystal's structure, and relaxing or resizing it with learned potentials", "space_group": "P-1", "cell": {"a": 7.483, "b": 12.169, "c": 12.589, "alpha": 63.86, "beta": 82.31, "gamma": 82.32}, "sites": [["Au", "2i", 0.2259, 0.1248, 0.4662], ["Au", "2i", 0.226, 0.8249, 0.7577], ["P", "2i", 0.0747, 0.3327, 0.9269], ["P", "2i", 0.076, 0.5574, 0.6965], ["P", "2i", 0.08, 0.8352, 0.4647], ["P", "2i", 0.0829, 0.1094, 0.2022], ["P", "2i", 0.1757, 0.9076, 0.2716], ["P", "2i", 0.1829, 0.1404, 0.0179], ["P", "2i", 0.1831, 0.6411, 0.5092], ["P", "2i", 0.195, 0.3674, 0.7457], ["P", "2i", 0.2486, 0.4392, 0.9732], ["P", "2i", 0.2565, 0.6074, 0.7925], ["P", "2i", 0.2595, 0.2055, 0.2487], ["P", "2i", 0.2605, 0.9019, 0.5393], ["P", "2i", 0.4737, 0.9103, 0.2731], ["P", "2i", 0.478, 0.4294, 0.2934], ["P", "2i", 0.4807, 0.644, 0.5167], ["P", "2i", 0.4816, 0.15, 0.0188], ["P", "2i", 0.4834, 0.6526, 0.0607], ["P", "2i", 0.4902, 0.1599, 0.5335], ["P", "2i", 0.4946, 0.8869, 0.7948], ["P", "2i", 0.4978, 0.3763, 0.755]]}}, "values": {"formation_energy_eV_per_atom": -0.025, "energy_above_hull_meV_per_atom": 8, "cohesive_energy_eV_per_atom": 3.6, "band_gap_eV": 1.06, "gap_is_direct": false, "least_direct_gap_eV": 1.12, "density_g_per_cm3": 3.59, "volume_Å3_per_atom": 21.33, "magnetic_order": "none", "formation_energy_with_spin_orbit_eV_per_atom": -0.029, "band_gap_with_spin_orbit_eV": 1.06, "least_direct_gap_with_spin_orbit_eV": 1.12, "dimensions_of_bonding": 2, "is_polar": false, "nearest_neighbours_Å": {"P–P": 2.15, "Au–P": 2.37}, "neighbours": {"Au1 and Au2": "4 P at 2.37 to 2.45 Å [AuP₄, with angles of 96 to 125°]", "P1, P2, P6, P7, P14, P15, P16 and P17": "3 P at 2.19 to 2.27 Å", "P3, P4, P18 and P19": "3 P at 2.15 to 2.25 Å and 1 Au at 2.37 to 2.39 Å", "P5, P8, P13 and P20": "3 P at 2.19 to 2.31 Å", "P9": "3 P (1 at 2.24, 1 at 2.25 and 1 at 2.32 Å)", "P10": "3 P (2 at 2.23 and 1 at 2.32 Å) and 1 Au at 2.45 Å", "P11": "2 P at 2.16 Å (93° apart) and 1 Au at 2.42 Å", "P12": "2 P at 2.15 Å (96° apart) and 2 Au at 2.43 and 2.45 Å"}, "shortest_distances_of_other_pairs_Å": {"Au–Au": 3.93}, "lowest_mixture_of_other_formulas": [{"formula": "P", "share_of_atoms": 0.773}, {"formula": "Au2P3", "space_group": "C2/m", "share_of_atoms": 0.227, "formation_energy_eV_per_atom": -0.143, "structure_is_from": "the Materials Project"}], "energy_above_that_mixture_meV_per_atom": 8}, "notes_on_the_results": {"notes": ["Through its 4 P, each Au shares a corner with 1 Au (Au–P–Au 107°).", "The strongest bonds, judged by their lengths, form layers, and the shortest contact between those is P–P at 3.12 Å.", "The relaxed crystal is itself among the listed phases, one built by analogy with a form of CuP₁₀.", "No moments survive from a start with parallel spins.", "The band gap is indirect, from a point near k = (0.03, 0.12, −0.26) to a point near k = (0.24, −0.42, 0.01). At their nearest, the two edges' k-points lie 0.30 Å⁻¹ apart. The least direct gap lies at the zone-boundary point k = (0, 0, 0.5). Here k is in the reciprocal axes of the conventional cell.", "At its size, the gap in r²SCAN+rVV10 is typically 20 to 40% too narrow, by our tests, and can be under half the real one."]}, "run_times": {"relaxation_and_ground_state": ["The learned potential PET-MAD, first guess at the structure, which DFT may not use (44 atoms): 12 s on 4 vCPUs (AMD EPYC).", "r²SCAN+rVV10 single point, 2 runs (44 atoms): 9 s (8 k-points) and 16 s (12 k-points, spin-polarised) on 16 vCPUs (AMD EPYC).", "r²SCAN+rVV10 relaxation, 3 runs (44 atoms): from 19 s (24 k-points, 2 steps) to 47 s (24 k-points, 11 steps) on 16 vCPUs (AMD EPYC), summing to 86 s.", "r²SCAN+rVV10 single point with band energies, 4 runs (44 atoms, 12 k-points): from 17 s (bands at 15 k-points) to 54 s (bands at 76 k-points) on 16 vCPUs (AMD EPYC), summing to 2.7 min.", "r²SCAN+rVV10+SOC single point with band energies (44 atoms, 8 k-points, bands at 15 k-points): 42 s on 16 vCPUs (AMD EPYC).", "Together these used 85 vCPU-minutes."]}}